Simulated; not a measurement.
{"material": "amorphous SiO₂/largely crystalline HfO₂ with an oxide layer of 50% B and 50% Ra", "family": "dipole layers between amorphous silica and largely crystalline hafnia", "design": {"dopant": "Ra", "codopant": "B", "share": 50}, "added_cations_1e14_per_cm2": {"B": 3.63, "Ra": 3.63}, "method": "Learned potentials made this structure. NEP89 quenched the two films, and PET-MAD relaxed them, and then, with every mass set to 25 u, melted the middle of the stack at 5000 K, held it at 3200 K for 4.5 ps, cooled it to 1400 K in 9 ps and then to 100 K, and relaxed it. r²SCAN at 500 eV (PAW, Γ point, dipole correction) then relaxed it for up to 12 steps, towards 0.12 eV/Å. Atoms tagged 0 stayed where the potentials put them, and those tagged 2 moved as one body. The undoped stacks' and crystalline oxides' values were calculated beforehand in the DFT code, with the same PAW files. A threshold shift is the vacuum step of a blank, which is the same stack with a layer of HfO₂, less this stack's.", "check_against_measurements": "This method missed its check: for six elements, differences between mean shifts were 0.32 V off, where 0.25 was allowed and predicting no change gives 0.44. That supports a large change's direction, and not its size. The other quantities are unchecked. No measured shift was compared for B. No measured shift was compared for Ra.", "limits": "There is no silicon channel, gate metal or fixed charge, and the layer was put at the interface by hand. The potentials have no explicit long-range electrostatics. PET-MAD's energies favour large dipoles more than r²SCAN's do, so it probably exaggerates differences between layers. The slab's free faces can set its gap. The melt's height is fixed by an assumed volume for each oxide, which the added thickness mostly repeats.", "note": "This is one small glass. Its step scatters from glass to glass by 0.6 to 1.2 V, depending on the layer, so only the mean of many is a prediction. A state's shares are as the DFT code divides it among the atoms, and another division would give other shares.", "zero_of_the_shifts": "The blank only adds HfO₂ to HfO₂, which should shift nothing, yet its vacuum step lies 0.26 ± 0.05 V from that of the stack with no layer, for an unknown cause. So the zero of these shifts is unsure by about that much, and those from the blank were mostly more negative than the measured ones.", "threshold_shift_of_all_cells_V": {"mean": -0.933, "standard_error": 0.08, "cells": 128, "mean_from_the_stack_with_no_layer": -0.669}, "r2SCAN": {"vacuum_step_hafnia_less_silica_eV": -1.839, "slab_gap_eV": 3.669, "highest_filled_state_shares": {"O": 0.88, "Si": 0.02, "Hf": 0.01, "B": 0.01, "Ra": 0.07}, "lowest_empty_state_shares": {"O": 0.38, "Si": 0.0, "Hf": 0.62, "B": 0.0, "Ra": 0.0}, "threshold_shift_V": 0.5, "largest_force_left_eV_per_angstrom": 0.968, "dopants": {"B": {"effective_coordination_number": 2.96, "oxygen_bond_angstrom": 1.374, "share_of_its_oxygens_on_Si": 0.27, "share_of_its_oxygens_on_Hf": 0.64}, "Ra": {"effective_coordination_number": 6.32, "oxygen_bond_angstrom": 2.838, "share_of_its_oxygens_on_Si": 0.18, "share_of_its_oxygens_on_Hf": 0.82}}, "Si_O_Si_bridges": 44, "oxygens_on_one_Si": 8, "O_O_bonds": 0}, "structure_from_the_learned_potentials": {"cell_angstrom": [10.5, 10.5, 30.0], "elements": "O Si O O O O Si O O O Si O O O Si O O Si O Si O Si O O O Si O Si Si O Si Si O O O O Si O O O O O Si O O O O O Si Si Si Si O O O O O O O O Si O O Si Si Si O O Si O Si O Hf O O O Hf Hf Hf O O O Hf Hf O O O Hf Hf O O Hf O O O O Hf O O Hf Hf Hf O O O O O O Hf O Hf O O O O O Hf O Hf Hf O Hf O Hf O O O O O O Hf O Hf O O O O O Hf Hf O O O O B O O O Ra B O Ra O Ra O O B O B O O Ra", "tags": "101011110110010110111010100010111101110000100001001010100100000101101100222222211122122112121111122112221122211121212121212121212211221212111211111111111111111111", "positions_angstrom": [[10.106, 4.385, 11.653], [9.276, 6.598, 9.034], [0.918, 9.238, 13.182], [2.996, 5.014, 5.317], [8.416, 2.398, 11.039], [0.322, 6.89, 12.122], [3.428, 3.567, 13.62], [2.267, 8.527, 11.054], [1.563, 6.036, 7.048], [8.783, 6.326, 10.542], [0.914, 2.229, 14.081], [9.256, 2.443, 7.601], [2.486, 1.594, 9.041], [1.274, 1.076, 19.71], [8.118, 1.306, 7.49], [0.68, 2.132, 10.919], [2.552, 4.912, 13.664], [5.619, 5.34, 8.588], [8.514, 5.763, 13.13], [3.589, 9.408, 10.718], [6.686, 0.444, 11.395], [3.418, 9.474, 7.571], [10.032, 2.294, 13.191], [8.483, 7.932, 8.515], [0.915, 0.73, 14.779], [4.455, 5.193, 6.02], [5.246, 6.572, 5.657], [1.819, 4.564, 6.384], [5.379, 10.217, 12.003], [4.248, 5.209, 7.677], [1.704, 9.838, 14.468], [1.711, 2.77, 9.835], [0.866, 3.238, 15.294], [4.549, 3.741, 12.454], [0.328, 7.123, 8.98], [2.668, 7.405, 13.364], [1.51, 7.961, 12.377], [2.996, 3.631, 10.391], [0.644, 3.569, 8.888], [4.739, 2.2, 7.734], [10.146, 8.079, 6.606], [4.772, 8.794, 6.995], [2.707, 6.262, 14.525], [6.522, 4.073, 8.069], [7.016, 1.912, 6.456], [3.622, 9.763, 9.174], [6.17, 6.789, 8.116], [5.011, 8.759, 11.296], [5.922, 2.996, 6.978], [5.887, 7.631, 6.742], [7.04, 1.718, 10.44], [8.675, 8.676, 7.09], [4.164, 6.29, 15.252], [8.685, 10.321, 7.139], [1.81, 8.922, 15.754], [0.257, 4.085, 6.281], [2.465, 3.141, 6.905], [3.229, 10.337, 14.16], [2.119, 8.528, 7.424], [7.323, 1.287, 8.905], [10.026, 3.853, 7.734], [3.101, 0.407, 6.838], [5.366, 3.873, 5.718], [9.568, 5.888, 11.885], [0.922, 7.451, 7.487], [9.876, 2.782, 11.642], [6.91, 7.5, 13.676], [9.201, 5.213, 8.135], [4.58, 3.753, 10.836], [5.184, 5.123, 10.138], [3.167, 1.871, 7.586], [7.318, 8.254, 6.252], [9.705, 2.433, 23.154], [8.35, 9.437, 24.614], [3.099, 5.933, 24.624], [8.349, 5.932, 24.616], [9.718, 5.932, 23.147], [7.048, 4.18, 24.253], [9.717, 9.434, 23.145], [9.089, 0.59, 19.175], [10.005, 5.936, 17.2], [7.091, 9.234, 20.136], [1.803, 7.682, 24.254], [7.054, 7.683, 24.245], [3.969, 4.044, 17.912], [8.291, 0.697, 22.664], [5.9, 2.435, 24.682], [10.268, 2.411, 19.308], [8.432, 7.796, 20.488], [3.041, 4.175, 22.673], [6.803, 2.085, 20.081], [1.795, 0.685, 24.261], [4.008, 0.348, 18.628], [9.487, 8.273, 15.783], [10.368, 6.283, 20.967], [9.663, 8.037, 18.929], [0.202, 9.772, 19.447], [0.647, 2.433, 24.683], [5.57, 4.181, 22.869], [3.742, 4.115, 19.89], [10.452, 5.527, 19.009], [4.465, 5.933, 23.151], [0.322, 4.18, 22.871], [5.91, 5.938, 24.674], [4.417, 9.526, 21.11], [3.902, 2.362, 20.848], [3.054, 7.685, 22.67], [5.569, 0.687, 22.869], [4.453, 2.434, 23.16], [10.165, 1.811, 17.297], [3.254, 0.457, 20.414], [8.85, 0.041, 16.316], [5.911, 9.432, 24.675], [7.234, 8.849, 16.327], [5.58, 7.685, 22.857], [9.556, 9.484, 21.123], [7.048, 0.686, 24.253], [6.654, 3.322, 16.693], [4.465, 9.435, 23.153], [1.772, 7.203, 20.915], [3.091, 2.436, 24.642], [5.924, 7.512, 15.432], [8.292, 4.174, 22.665], [7.483, 4.009, 20.533], [0.658, 5.937, 24.678], [5.518, 10.152, 13.626], [3.099, 9.436, 24.625], [1.516, 6.922, 18.855], [0.321, 0.687, 22.87], [3.04, 0.697, 22.675], [0.584, 7.666, 16.758], [4.169, 3.329, 15.054], [1.796, 4.18, 24.26], [8.342, 2.435, 24.633], [1.846, 9.126, 20.443], [0.332, 7.684, 22.861], [9.283, 2.374, 21.071], [8.305, 7.685, 22.66], [7.834, 0.57, 20.694], [5.243, 4.58, 16.349], [1.177, 3.922, 19.229], [0.657, 9.43, 24.677], [3.371, 6.01, 20.688], [1.492, 6.362, 15.573], [4.461, 9.853, 14.479], [7.664, 6.039, 20.303], [5.71, 2.642, 10.463], [6.734, 5.438, 14.712], [6.364, 0.93, 17.353], [8.53, 9.156, 16.117], [3.911, 0.328, 11.522], [5.016, 7.742, 19.136], [5.958, 6.366, 17.097], [8.987, 4.157, 15.641], [5.613, 4.519, 20.096], [0.374, 10.026, 17.461], [9.973, 0.482, 16.979], [4.705, 9.132, 15.597], [7.357, 6.23, 13.761], [8.948, 4.025, 19.084], [2.335, 2.391, 13.284], [2.5, 1.827, 16.881]]}, "structure_after_r2SCAN": {"cell_angstrom": [10.5, 10.5, 30.0], "elements": "O Si O O O O Si O O O Si O O O Si O O Si O Si O Si O O O Si O Si Si O Si Si O O O O Si O O O O O Si O O O O O Si Si Si Si O O O O O O O O Si O O Si Si Si O O Si O Si O Hf O O O Hf Hf Hf O O O Hf Hf O O O Hf Hf O O Hf O O O O Hf O O Hf Hf Hf O O O O O O Hf O Hf O O O O O Hf O Hf Hf O Hf O Hf O O O O O O Hf O Hf O O O O O Hf Hf O O O O B O O O Ra B O Ra O Ra O O B O B O O Ra", "tags": "101011110110010110111010100010111101110000100001001010100100000101101100222222211122122112121111122112221122211121212121212121212211221212111211111111111111111111", "positions_angstrom": [[10.134, 4.456, 11.744], [9.276, 6.598, 9.034], [0.866, 9.293, 13.393], [2.996, 5.014, 5.317], [8.428, 2.499, 11.012], [0.387, 7.003, 12.098], [3.367, 3.657, 13.642], [2.206, 8.804, 11.154], [1.563, 6.036, 7.048], [8.827, 6.344, 10.553], [0.865, 2.315, 14.12], [9.256, 2.443, 7.601], [2.486, 1.594, 9.041], [0.846, 1.183, 19.85], [8.118, 1.306, 7.49], [0.673, 2.187, 10.93], [2.555, 5.048, 13.554], [5.619, 5.34, 8.588], [8.623, 6.003, 13.178], [3.577, 9.561, 10.744], [6.732, 0.507, 11.414], [3.418, 9.474, 7.571], [10.01, 2.297, 13.195], [8.483, 7.932, 8.515], [0.941, 0.86, 14.909], [4.455, 5.193, 6.02], [5.246, 6.572, 5.657], [1.819, 4.564, 6.384], [5.392, 10.34, 12.02], [4.248, 5.209, 7.677], [1.697, 9.935, 14.64], [1.718, 2.778, 9.839], [0.767, 3.394, 15.262], [4.529, 3.731, 12.486], [0.328, 7.123, 8.98], [2.703, 7.562, 13.381], [1.497, 8.126, 12.451], [3.005, 3.641, 10.385], [0.644, 3.569, 8.888], [4.739, 2.2, 7.734], [10.146, 8.079, 6.606], [4.772, 8.794, 6.995], [2.752, 6.358, 14.466], [6.522, 4.073, 8.069], [7.016, 1.912, 6.456], [3.622, 9.763, 9.174], [6.17, 6.789, 8.116], [4.964, 8.878, 11.363], [5.922, 2.996, 6.978], [5.887, 7.631, 6.742], [7.064, 1.771, 10.436], [8.675, 8.676, 7.09], [4.225, 6.37, 15.153], [8.685, 10.321, 7.139], [1.849, 9.081, 15.976], [0.257, 4.085, 6.281], [2.465, 3.141, 6.905], [3.203, 10.394, 14.183], [2.119, 8.528, 7.424], [7.323, 1.287, 8.905], [10.026, 3.853, 7.734], [3.101, 0.407, 6.838], [5.366, 3.873, 5.718], [9.632, 5.988, 11.911], [0.922, 7.451, 7.487], [9.879, 2.852, 11.668], [6.979, 7.763, 13.685], [9.201, 5.213, 8.135], [4.579, 3.767, 10.862], [5.184, 5.128, 10.14], [3.167, 1.871, 7.586], [7.318, 8.254, 6.252], [9.155, 2.544, 23.234], [7.8, 9.548, 24.694], [2.55, 6.044, 24.704], [7.8, 6.043, 24.696], [9.168, 6.042, 23.227], [6.499, 4.291, 24.333], [9.168, 9.545, 23.225], [8.683, 0.685, 19.205], [9.873, 6.051, 17.275], [6.553, 9.4, 20.035], [1.253, 7.793, 24.334], [6.505, 7.794, 24.325], [3.772, 4.283, 18.098], [7.742, 0.808, 22.744], [5.35, 2.546, 24.762], [9.937, 2.534, 19.312], [7.807, 8.0, 20.568], [2.492, 4.286, 22.753], [6.415, 2.194, 20.067], [1.246, 0.796, 24.341], [3.627, 0.558, 18.751], [9.521, 8.376, 15.826], [10.594, 6.186, 21.081], [9.235, 8.017, 19.206], [-0.225, 9.827, 19.548], [0.098, 2.544, 24.764], [5.021, 4.291, 22.949], [3.673, 4.292, 20.071], [9.92, 5.7, 19.16], [3.916, 6.044, 23.232], [-0.228, 4.291, 22.951], [5.36, 6.049, 24.754], [3.879, 9.591, 21.173], [3.575, 2.507, 21.009], [2.504, 7.796, 22.75], [5.02, 0.798, 22.949], [3.904, 2.545, 23.241], [9.974, 1.888, 17.338], [2.802, 0.616, 20.514], [8.765, 0.139, 16.23], [5.361, 9.542, 24.755], [7.26, 8.863, 16.45], [5.031, 7.795, 22.938], [8.975, 9.587, 21.201], [6.499, 0.797, 24.333], [6.398, 3.464, 16.739], [3.915, 9.546, 23.233], [1.617, 7.325, 20.832], [2.542, 2.547, 24.722], [5.978, 7.602, 15.48], [7.743, 4.285, 22.745], [7.279, 4.029, 20.571], [0.109, 6.047, 24.758], [5.491, 10.319, 13.642], [2.549, 9.547, 24.706], [1.322, 7.287, 18.749], [-0.228, 0.798, 22.95], [2.491, 0.808, 22.755], [0.599, 7.621, 16.793], [4.012, 3.508, 15.134], [1.247, 4.291, 24.34], [7.792, 2.546, 24.713], [1.371, 9.325, 20.592], [-0.217, 7.794, 22.941], [8.847, 2.498, 21.11], [7.755, 7.796, 22.74], [7.396, 0.668, 20.712], [5.016, 4.754, 16.529], [0.699, 4.084, 19.24], [0.108, 9.541, 24.757], [3.237, 6.136, 20.824], [1.589, 6.442, 15.578], [4.452, 9.96, 14.5], [7.93, 6.006, 20.555], [5.708, 2.663, 10.463], [6.947, 5.778, 14.845], [6.23, 0.971, 17.249], [8.527, 9.218, 16.137], [3.963, 0.501, 11.472], [4.245, 8.24, 18.703], [5.726, 6.531, 17.199], [8.845, 4.168, 15.71], [5.509, 4.762, 20.248], [0.118, 10.089, 17.618], [9.814, 0.557, 17.02], [4.751, 9.286, 15.644], [7.511, 6.528, 13.817], [8.562, 4.085, 18.993], [2.276, 2.486, 13.308], [2.265, 2.206, 17.052]]}, "run_times": ["melt and quench of 2 cells with the learned potential PET-MAD, 64 runs (162 atoms): 3,363 to 5,382 s each on 4 vCPUs (AMD EPYC).", "r²SCAN relaxation, 128 runs (162 atoms): 277 to 1,927 s each on 16 vCPUs (AMD EPYC, Intel Xeon).", "HSE06 single point, 4 runs (162 atoms): 402 to 919 s each on 16 vCPUs (AMD EPYC, Intel Xeon)."]}